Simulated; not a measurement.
{"formula": "V2Ni3", "space_group": "Cmcm", "property": "Bader charges", "method": {"name": "r²SCAN, with Bader's analysis of the density", "program": "our DFT code", "known_error": "In our tests on over 100 crystals, our DFT code's and VASP's mean charges of an element differed by 0.01 e in the median, and by about 0.3 e at most, in perchlorates, where our DFT code's match a calculation with all the electrons."}, "notes": ["Sites are numbered by element in the order of the structure's list, and are given only where an element's atoms differ by 0.05 e or more.", "A Bader charge is not an oxidation state: in a salt it's usually smaller, and in an alloy it also counts how the atoms share the space.", "Our own script averages the atoms' charges, and gives any maximum of the density on a bond between two like atoms of a non-metal or metalloid to those atoms.", "Electrons between the atoms, as in an electride, count as an atom's unless the density has a maximum there.", "The remaining notes are on the crystal's structure and ground state.", "r²SCAN can give a metal moments that are too large, or that the real one lacks, and can choose the wrong order."], "values": {"mean_charges_e": {"V": 0.98, "Ni": -0.65}, "charges_of_unlike_sites_e": {"Ni1": -0.9, "Ni2": -0.53}, "mean_basin_volumes_Å3": {"V": 9.9, "Ni": 12.6}}, "structure": {"cell": {"a": 12.737, "b": 4.383, "c": 4.118}, "sites": [["V", "8g", 0.1045, 0.1947, 0.25], ["Ni", "4c", 0, 0.6724, 0.25], ["Ni", "8g", 0.2019, 0.6728, 0.25]], "relaxed_in": "r²SCAN", "starting_structure": "a calculated one from the Open Quantum Materials Database"}, "ground_state": {"method": "r²SCAN", "program": "our DFT code", "energy_above_hull_meV_per_atom": 27, "magnetic_order": "antiferromagnetic"}, "run_times": {"this_property": ["Our DFT code, r²SCAN single point with Bader charges (20 atoms, 384 k-points, spin-polarised): 2.1 min on 16 vCPUs (AMD EPYC)."]}}